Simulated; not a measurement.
{"formula": "CsK2TeCl", "space_group": "Cmcm", "property": "band gap", "method": {"name": "HSE06, without phonons or spin–orbit coupling, but for the values that name the coupling", "program": "dft", "known_error": "In our tests on 150 semiconductors to which it gave 1 to 4 eV, HSE06 missed the measured gap by 0.3 eV on average, and was up to about 1 eV too narrow in ionic ones."}, "notes": ["The change that spin–orbit coupling makes to the gap is from HSE06 made self-consistent with it.", "In our tests on 16 gaps under 4 eV, HSE06 with the coupling was 0.2 eV narrower than measured on average, and it can be 1 eV narrower in an ionic crystal.", "Coordinates of k are in the reciprocal axes of the conventional cell."], "values": {"band_gap_eV": 2.64, "gap_type": "direct", "valence_top_at": "Γ", "conduction_bottom_at": "Γ", "least_direct_gap_eV": 2.64, "band_gap_with_spin_orbit_eV": 2.55, "least_direct_gap_with_spin_orbit_eV": 2.55}, "structure": {"cell": {"a": 5.019, "b": 16.934, "c": 10.118}, "sites": [["Cs", "4c", 0, 0.4422, 0.25], ["K", "8f", 0, 0.1716, 0.0651], ["Te", "4c", 0, 0.7541, 0.25], ["Cl", "4a", 0, 0, 0]], "relaxed_in": "r²SCAN+rVV10", "starting_structure": "a calculated one from the Alexandria database"}, "ground_state": {"method": "r²SCAN+rVV10", "program": "dft", "energy_above_hull_meV_per_atom": 74, "band_gap_eV": 2.2, "band_gap_with_spin_orbit_eV": 2.12, "magnetic_order": "none"}, "notes_on_the_results": {"notes": ["The valence bands are as high at the zone-boundary point k = (0, 1, 0), to within 0.01 eV."]}, "run_times": {"this_property": ["HSE06 single point with band energies (10 atoms, 36 k-points, bands at 3 k-points): 40 s on 16 vCPUs (Intel Xeon).", "HSE06 single point (10 atoms, 12 k-points): 14 s on 16 vCPUs (Intel Xeon).", "HSE06+SOC single point (10 atoms, 12 k-points): 36 s on 16 vCPUs (Intel Xeon).", "Together these used 24 vCPU-minutes."]}}